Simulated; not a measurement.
{"formula": "Pd3Pt12Cu", "space_group": "P4/mmm", "property": "relaxed structure and formation energy", "method": {"name": "r²SCAN", "program": "dft", "known_error": "On alloys and other crystals with few anions or none in our tests, it missed measured formation enthalpies by 0.05 eV per atom and volumes by 1.5% on average. Its competing phases and elements may have used any of our builds. Put on one zero, their energies agreed within 0.13 meV per atom in nine of ten, but about one magnetic run in fifty ended in another state."}, "notes": ["A learned potential took the relaxation's first steps, and DFT finished it. No distortion of lower symmetry was looked for, except any that an order of spins or orbitals brings, so the crystal may be unstable against one.", "The values with spin–orbit coupling rest on a further run, with no atom moved and the spins started along c. All the others leave it out.", "The hull is built from a list of measured and predicted phases of these elements, in the same method. Most of those were relaxed by a learned potential and then loosely by DFT, which in a few left the potential's cell as it was.", "In our tests the cohesive energies of 22 transition metals missed by 0.4 eV per atom on average, and a compound carries its elements' errors in proportion.", "The states at the Fermi level are averaged over about 0.1 eV.", "A label such as Pd1 counts that element's sites, in the structure's order.", "The formation energy is relative to fcc Pd (ferromagnetic in r²SCAN, unlike the real metal; the moments lower that metal by about 10 meV per Pd atom), fcc Pt and fcc Cu.", "Our list of phases has no other structure of this formula, so none was compared."], "caution": "Some of these results are doubtful; see the notes after them.", "values": {"formation_energy_eV_per_atom": -0.058, "energy_above_hull_meV_per_atom": 1, "cohesive_energy_eV_per_atom": 5.33, "band_gap_eV": 0.0, "states_at_fermi_level_per_eV_per_atom": 1.42, "unenhanced_sommerfeld_coefficient_mJ_per_K2_per_mol_of_atoms": 3.35, "density_g_per_cm3": 18.88, "volume_Å3_per_atom": 14.97, "magnetic_order": "ferromagnetic", "kind_of_order_is_decided_in_this_method": false, "net_moment_μB_per_formula_unit": 1.82, "formation_energy_with_spin_orbit_eV_per_atom": -0.057, "band_gap_with_spin_orbit_eV": 0.0, "dimensions_of_bonding": 3, "is_polar": false, "nearest_neighbours_Å": {"Pt–Cu": 2.72, "Pt–Pt": 2.72, "Pd–Pt": 2.76}, "neighbours": {"Pd1 and Pd2": "12 Pt at 2.76 to 2.80 Å [cuboctahedron]", "Pt1, Pt3 and Pt4": "4 Pd at 2.76 to 2.78 Å and 8 Pt at 2.76 to 2.79 Å [cuboctahedron]", "Pt2": "8 Pt at 2.72 Å and 4 Cu at 2.76 Å [cuboctahedron]", "Pt5": "8 Pt (2 at 2.72, 4 at 2.76 and 2 at 2.79 Å), 2 Cu at 2.72 Å and 2 Pd at 2.80 Å [cuboctahedron]", "Cu": "12 Pt (8 at 2.72 and 4 at 2.76 Å) [cuboctahedron]"}, "shortest_distances_of_other_pairs_Å": {"Pd–Cu": 3.89, "Pd–Pd": 3.91, "Cu–Cu": 3.91}, "lowest_mixture_of_other_formulas": [{"formula": "Pt7Cu", "space_group": "Fm-3m", "share_of_atoms": 0.5, "formation_energy_eV_per_atom": -0.082, "structure_is_from": "the Materials Project"}, {"formula": "Pd3Pt5", "space_group": "R-3m", "share_of_atoms": 0.5, "formation_energy_eV_per_atom": -0.036, "structure_is_from": "Alexandria"}], "energy_above_that_mixture_meV_per_atom": 1}, "structure": {"cell": {"a": 3.909, "c": 15.68}, "sites": [["Pd", "1a", 0, 0, 0], ["Pd", "2g", 0, 0, 0.2521], ["Pt", "1c", 0.5, 0.5, 0], ["Pt", "1d", 0.5, 0.5, 0.5], ["Pt", "2h", 0.5, 0.5, 0.253], ["Pt", "4i", 0, 0.5, 0.1259], ["Pt", "4i", 0, 0.5, 0.3796], ["Cu", "1b", 0, 0, 0.5]], "relaxed_in": "r²SCAN", "before_relaxation": {"source": "a calculated one from the Alexandria database", "space_group": "P4/mmm", "cell": {"a": 3.937, "c": 15.927}, "sites": [["Pd", "1a", 0, 0, 0], ["Pd", "2g", 0, 0, 0.2521], ["Pt", "1c", 0.5, 0.5, 0], ["Pt", "1d", 0.5, 0.5, 0.5], ["Pt", "2h", 0.5, 0.5, 0.2531], ["Pt", "4i", 0, 0.5, 0.126], ["Pt", "4i", 0, 0.5, 0.3795], ["Cu", "1b", 0, 0, 0.5]]}}, "notes_on_the_results": {"notes": ["The relaxed crystal is itself among the listed phases, one from Alexandria.", "The magnetic order is undecided, since the lowest states are too close to rank with confidence. DFT often gives a metal weak moments that the real one lacks, so this one's may not be real.", "Its states at the Fermi level have no value with spin–orbit coupling, since the ground state and the further runs with it and without it don't all have the same net moment, which may or may not be the coupling's doing.", "The moments vanish in a run with spin–orbit coupling, so the magnetic order that is given may exist only without it."]}, "run_times": {"relaxation_and_ground_state": ["The learned potential PET-MAD, first guess at the structure, which DFT may not use (16 atoms): 12 s on 4 vCPUs (AMD EPYC).", "r²SCAN single point, 4 runs (16 atoms): from 21 s (243 k-points, light settings) to 75 s (200 k-points, spin-polarised, light settings) on 4 vCPUs (Intel Xeon), summing to 2.7 min.", "r²SCAN single point, 8 runs (spin-polarised): from 10 s (16 atoms, 256 k-points, light settings) to 2.5 min (32 atoms, 100 k-points, light settings) on 16 vCPUs, summing to 8.1 min.", "r²SCAN relaxation, 2 runs (16 atoms, 196 k-points, spin-polarised, 5 steps): 21 to 23 s each on 16 vCPUs.", "r²SCAN single point, 2 runs (32 atoms, 128 k-points, spin-polarised, light settings): 93 s to 3.0 min each on 16 vCPUs.", "r²SCAN single point with band energies (16 atoms, 1,152 k-points, bands at 111 k-points, spin-polarised): 45 s on 16 vCPUs (AMD EPYC).", "r²SCAN single point with density of states (16 atoms, 98 k-points, 784-point k-mesh for the density of states, spin-polarised): 24 s on 16 vCPUs (Intel Xeon).", "r²SCAN+SOC single point with density of states, 2 runs (16 atoms, 98 k-points, 784-point k-mesh for the density of states): 63 s to 3.0 min each on 16 vCPUs.", "r²SCAN+SOC single point with density of states (16 atoms, 98 k-points, 784-point k-mesh for the density of states): 12 min on 16 vCPUs (AMD EPYC).", "Together these used 8.4 vCPU-hours."]}}